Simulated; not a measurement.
{"material": "amorphous Y₀.₉La₀.₁O₁.₂₉N₀.₁₄ on SiGe", "family": "amorphous insulators on silicon, germanium and other cubic channels", "design": {"channel": "SiGe", "host": "Y", "guest": "La", "share": 0.1, "nitrogen": 0.1}, "what": "one periodic stack of amorphous Y₀.₉La₀.₁O₁.₂₉N₀.₁₄ and SiGe(001), with two interfaces", "formula": "La5Y43Ge44N8O76Si44", "method": "A stack is periodic, with two abrupt interfaces on SiGe(001), and has no native oxide, interlayer, hydrogen or fixed charge. The insulator has just enough extra anions to take the electrons of the faces' cut bonds. The channel is an unstrained, ordered cell of eight atoms, and not a random alloy. The insulator was melted and quenched between the faces by the learned potential PET-MAD, with every mass set to 25 u, under restraints that keep the channel whole, its back bonds free of anions, the anions apart and the film unpolarised. Then r²SCAN relaxed it for up to about eight steps at one k-point, with the channel's inner planes held, and lined up the two sides by the potentials at their atoms. The insulator's edges are medians over 6 cells of the glass alone, which PET-MAD quenched and r²SCAN relaxed. They are from PBE0 with 1/ε∞ of exact exchange, in one snapshot of PET-MAD's zero-point and 300 K vibrations. The channel's edges are HSE06's at r²SCAN's lattice, with the valence edge raised as spin–orbit coupling raises r²SCAN's. The code is our DFT code, but for the channel's lattice and spin–orbit shift and the glass's ε∞, which are VASP's.", "check_against_measurements": {"summary": "This method failed its check, against internal photoemission from one group on 12 channels and photoemission from seven groups on silicon. Between channels, a change in the insulator's conduction edge over the channel's valence edge was 0.68 eV off (root mean square), where 0.5 was allowed and predicting no change gives 0.70. A change of insulator was 0.69 eV off for electrons, against 0.64, and 0.87 for holes, against 0.92. Without silica, both were about twice as far off as predicting no change. Against internal photoemission, the conduction edges of insulators other than silica lay 0.5 eV too low on silicon, on average, and 0.5 eV too high on germanium. Barriers for holes were 0.7 eV too high on average, and Al₂O₃'s and HfO₂'s on silicon 0.9 to 2.3 eV too high. Nine of the alloy channels weren't compared, SiGe among them. The channel's gap, which the barrier for electrons subtracts, is unchecked, as are the density, the permittivity and the bonds.", "properties": {}}, "caveats": ["The potential feels no long-range field, and it sets where the ions near the interface end up, and so the interface's dipole. Melting eight pairs again in r²SCAN moved their mean barriers by up to 0.7 eV, and the standard errors leave that out.", "A stack has a gap if r²SCAN gives it over 0.3 eV at its one k-point. The others are averaged in, and the mean is unsound if they are the majority.", "By our own rule, a cell is partly crystallised if its cations' strongest Bragg peak is over half a perfect crystal's. Glassy ones have 0.15 to 0.4 of it, and some lie between.", "The hybrid's gaps of these glasses can miss those of real films by about 2 eV either way. Silica's is 9.9 eV against a measured 8.9 (Afanas'ev and Stesmans, 2000)."], "this_stack": {"electron_barrier_ev": 1.403, "hole_barrier_ev": 2.043, "r2scan_gap_at_one_k_point_ev": 0.053}, "mean_of_all_stacks": {"electron_barrier_ev": 1.751, "hole_barrier_ev": 1.691, "percent_with_a_gap": 80.0}, "partly_crystallised": false, "strongest_bragg_peak_of_the_cations": 0.28, "mean_atom_of_the_channel_faces": {"bonds_to_insulator_anions": 2.0, "bonds_to_insulator_cations": 0.0, "bonds_along_the_face": 0.0, "share_with_under_four_bonds": 0.062}, "largest_force_left_ev_angstrom": 0.12, "quench_ps": 13.8, "structure_from_learned_potential": {"lattice_angstrom": [[11.106, 0.0, 0.0], [0.0, 11.106, 0.0], [0.0, 0.0, 32.815]], "sites_fractional": [["Si", 0.019, 0.027, 0.428], ["Ge", 0.2415, 0.2278, 0.4212], ["Si", 0.983, 0.4752, 0.4286], ["Ge", 0.2816, 0.7745, 0.4204], ["Si", 0.5003, 0.9634, 0.4281], ["Ge", 0.7527, 0.283, 0.422], ["Si", 0.5287, 0.5364, 0.432], ["Ge", 0.7506, 0.7155, 0.4224], ["Si", 0.1172, 0.3699, 0.3831], ["Ge", 0.3936, 0.1124, 0.3832], ["Si", 0.1188, 0.8801, 0.384], ["Ge", 0.389, 0.624, 0.3821], ["Si", 0.6132, 0.3926, 0.3813], ["Ge", 0.8769, 0.1294, 0.3842], ["Si", 0.6303, 0.8629, 0.3826], ["Ge", 0.8907, 0.6105, 0.3796], ["Si", 0.0014, 0.2487, 0.339], ["Ge", 0.249, 0.0018, 0.3401], ["Si", 0.005, 0.7506, 0.3398], ["Ge", 0.2471, 0.4993, 0.3414], ["Si", 0.5031, 0.2513, 0.3402], ["Ge", 0.7472, 0.9998, 0.3411], ["Si", 0.5064, 0.7493, 0.3383], ["Ge", 0.7477, 0.5017, 0.3378], ["Si", 0.1223, 0.125, 0.2961], ["Ge", 0.3778, 0.375, 0.2961], ["Si", 0.1223, 0.625, 0.2961], ["Ge", 0.3778, 0.875, 0.2961], ["Si", 0.6223, 0.125, 0.2961], ["Ge", 0.8778, 0.375, 0.2961], ["Si", 0.6223, 0.625, 0.2961], ["Ge", 0.8778, 0.875, 0.2961], ["Si", 0.0027, 0.0, 0.2538], ["Ge", 0.2472, 0.25, 0.2538], ["Si", 0.0027, 0.5, 0.2538], ["Ge", 0.2472, 0.75, 0.2538], ["Si", 0.5027, 0.0, 0.2538], ["Ge", 0.7472, 0.25, 0.2538], ["Si", 0.5027, 0.5, 0.2538], ["Ge", 0.7472, 0.75, 0.2538], ["Si", 0.1223, 0.375, 0.2115], ["Ge", 0.3778, 0.125, 0.2115], ["Si", 0.1223, 0.875, 0.2115], ["Ge", 0.3778, 0.625, 0.2115], ["Si", 0.6223, 0.375, 0.2115], ["Ge", 0.8778, 0.125, 0.2115], ["Si", 0.6223, 0.875, 0.2115], ["Ge", 0.8778, 0.625, 0.2115], ["Si", 0.0027, 0.25, 0.1692], ["Ge", 0.2472, 0.0, 0.1692], ["Si", 0.0027, 0.75, 0.1692], ["Ge", 0.2472, 0.5, 0.1692], ["Si", 0.5027, 0.25, 0.1692], ["Ge", 0.7472, 0.0, 0.1692], ["Si", 0.5027, 0.75, 0.1692], ["Ge", 0.7472, 0.5, 0.1692], ["Si", 0.1223, 0.125, 0.1269], ["Ge", 0.3778, 0.375, 0.1269], ["Si", 0.1223, 0.625, 0.1269], ["Ge", 0.3778, 0.875, 0.1269], ["Si", 0.6223, 0.125, 0.1269], ["Ge", 0.8778, 0.375, 0.1269], ["Si", 0.6223, 0.625, 0.1269], ["Ge", 0.8778, 0.875, 0.1269], ["Si", 0.0019, 0.0003, 0.0859], ["Ge", 0.249, 0.2512, 0.0841], ["Si", 0.0009, 0.5031, 0.0848], ["Ge", 0.2422, 0.7512, 0.0816], ["Si", 0.5052, 0.9994, 0.0832], ["Ge", 0.746, 0.2473, 0.0848], ["Si", 0.4967, 0.505, 0.0851], ["Ge", 0.7514, 0.7446, 0.0824], ["Si", 0.1266, 0.384, 0.0431], ["Ge", 0.3892, 0.1342, 0.0412], ["Si", 0.1073, 0.8773, 0.04], ["Ge", 0.3694, 0.6222, 0.0397], ["Si", 0.6172, 0.3755, 0.0461], ["Ge", 0.8791, 0.1215, 0.0438], ["Si", 0.6164, 0.8666, 0.0404], ["Ge", 0.8989, 0.6371, 0.0384], ["Si", 0.0197, 0.2371, 0.0053], ["Ge", 0.2326, 0.0255, 0.005], ["Si", 0.9946, 0.8508, 0.9773], ["Ge", 0.2503, 0.4942, 0.992], ["Si", 0.4835, 0.2866, 0.9972], ["Ge", 0.7596, 0.9847, 0.0007], ["Si", 0.521, 0.7137, 0.9967], ["Ge", 0.7404, 0.51, 0.0066], ["O", 0.5164, 0.1367, 0.6258], ["O", 0.1493, 0.8913, 0.7037], ["N", 0.0488, 0.5384, 0.4688], ["O", 0.1274, 0.6728, 0.8787], ["Y", 0.1759, 0.8534, 0.9104], ["O", 0.5226, 0.7797, 0.5456], ["O", 0.786, 0.04, 0.7815], ["O", 0.4076, 0.4493, 0.6201], ["N", 0.8198, 0.7518, 0.7041], ["O", 0.2891, 0.2366, 0.8635], ["O", 0.8507, 0.8567, 0.986], ["Y", 0.3869, 0.1457, 0.6771], ["Y", 0.031, 0.4338, 0.6661], ["O", 0.4146, 0.4765, 0.8847], ["Y", 0.703, 0.7532, 0.5139], ["N", 0.9447, 0.0899, 0.556], ["La", 0.2357, 0.366, 0.5897], ["Y", 0.3488, 0.822, 0.5122], ["O", 0.1576, 0.8641, 0.5298], ["Y", 0.2493, 0.4308, 0.8504], ["O", 0.0322, 0.8593, 0.6257], ["Y", 0.3209, 0.8558, 0.6702], ["O", 0.0911, 0.4797, 0.8087], ["O", 0.9898, 0.2281, 0.788], ["Y", 0.4485, 0.6805, 0.8764], ["O", 0.4681, 0.769, 0.9542], ["O", 0.6654, 0.3526, 0.8842], ["O", 0.1361, 0.3866, 0.5328], ["O", 0.3792, 0.2774, 0.5508], ["O", 0.3498, 0.6723, 0.7128], ["O", 0.7177, 0.3046, 0.6235], ["O", 0.0925, 0.3897, 0.8906], ["O", 0.9669, 0.9933, 0.473], ["O", 0.6353, 0.1831, 0.7236], ["O", 0.2359, 0.7004, 0.4677], ["O", 0.677, 0.2575, 0.4697], ["O", 0.6773, 0.9373, 0.6309], ["Y", 0.0249, 0.5592, 0.9185], ["Y", 0.454, 0.1672, 0.4989], ["Y", 0.5729, 0.4722, 0.9332], ["O", 0.8993, 0.5452, 0.8665], ["Y", 0.5527, 0.9792, 0.5743], ["O", 0.8169, 0.6636, 0.7959], ["O", 0.3324, 0.7528, 0.6154], ["La", 0.7558, 0.5129, 0.6149], ["N", 0.6125, 0.5974, 0.9887], ["O", 0.5403, 0.6448, 0.8208], ["O", 0.0143, 0.6666, 0.5447], ["O", 0.8483, 0.4609, 0.6866], ["Y", 0.9973, 0.0551, 0.8243], ["Y", 0.9082, 0.2456, 0.598], ["O", 0.3864, 0.0097, 0.5317], ["O", 0.8202, 0.3236, 0.5358], ["O", 0.1406, 0.1579, 0.9911], ["O", 0.9987, 0.8659, 0.8038], ["Y", 0.4507, 0.5264, 0.6806], ["Y", 0.2537, 0.488, 0.4898], ["Y", 0.2084, 0.5543, 0.7538], ["Y", 0.1794, 0.252, 0.7614], ["Y", 0.5393, 0.2983, 0.5886], ["La", 0.1158, 0.1835, 0.914], ["Y", 0.6911, 0.1319, 0.6594], ["O", 0.1312, 0.117, 0.4422], ["O", 0.2863, 0.989, 0.9552], ["O", 0.2109, 0.1533, 0.7082], ["La", 0.1203, 0.0656, 0.5218], ["O", 0.8646, 0.3915, 0.4437], ["O", 0.064, 0.6888, 0.7496], ["O", 0.5733, 0.028, 0.4647], ["O", 0.1264, 0.4038, 0.722], ["O", 0.296, 0.277, 0.4691], ["Y", 0.0136, 0.6623, 0.8201], ["O", 0.5522, 0.253, 0.9548], ["O", 0.4933, 0.0813, 0.8806], ["N", 0.7553, 0.3898, 0.7891], ["N", 0.6433, 0.6208, 0.4535], ["O", 0.7626, 0.4235, 0.9596], ["Y", 0.6769, 0.442, 0.5053], ["Y", 0.9603, 0.4783, 0.5314], ["Y", 0.038, 0.743, 0.4861], ["O", 0.3943, 0.9203, 0.786], ["O", 0.5914, 0.4761, 0.5641], ["O", 0.8394, 0.7731, 0.4648], ["Y", 0.8107, 0.2234, 0.7563], ["O", 0.3829, 0.3857, 0.9827], ["Y", 0.8178, 0.8411, 0.7662], ["O", 0.1012, 0.6111, 0.6477], ["O", 0.7805, 0.5885, 0.5362], ["O", 0.0399, 0.9604, 0.949], ["O", 0.946, 0.4473, 0.6008], ["Y", 0.4598, 0.7277, 0.77], ["O", 0.6216, 0.8384, 0.7501], ["O", 0.0439, 0.7307, 0.9549], ["O", 0.3612, 0.8663, 0.8831], ["O", 0.6217, 0.6223, 0.8965], ["O", 0.4276, 0.3369, 0.702], ["N", 0.387, 0.8765, 0.4462], ["Y", 0.7073, 0.5502, 0.8416], ["Y", 0.7699, 0.55, 0.7389], ["Y", 0.5173, 0.3487, 0.7592], ["O", 0.7343, 0.9304, 0.545], ["Y", 0.0963, 0.0692, 0.6618], ["O", 0.6065, 0.153, 0.5447], ["Y", 0.3298, 0.0317, 0.8399], ["O", 0.7121, 0.0573, 0.9551], ["O", 0.5716, 0.5392, 0.7347], ["Y", 0.4551, 0.6221, 0.5837], ["Y", 0.4942, 0.2625, 0.8628], ["O", 0.9572, 0.2639, 0.9615], ["O", 0.1753, 0.0588, 0.7932], ["O", 0.9263, 0.1936, 0.8756], ["O", 0.2746, 0.0248, 0.6396], ["La", 0.4926, 0.9776, 0.9372], ["Y", 0.1432, 0.7274, 0.5891], ["Y", 0.9426, 0.3646, 0.8368], ["Y", 0.6447, 0.8057, 0.6796], ["O", 0.0936, 0.2619, 0.6315], ["Y", 0.5562, 0.0243, 0.7612], ["O", 0.1408, 0.0098, 0.8722], ["O", 0.4722, 0.9708, 0.6983], ["Y", 0.0147, 0.7501, 0.6852], ["O", 0.3266, 0.3975, 0.7861], ["N", 0.8858, 0.0975, 0.6479], ["O", 0.4663, 0.4732, 0.4717], ["O", 0.4897, 0.1839, 0.8001], ["Y", 0.7806, 0.1161, 0.5128], ["O", 0.5848, 0.6413, 0.645], ["Y", 0.8699, 0.9486, 0.6007], ["O", 0.2949, 0.6033, 0.5451], ["Y", 0.1824, 0.8659, 0.7694], ["Y", 0.7751, 0.2421, 0.9294], ["O", 0.2721, 0.6982, 0.7975]]}, "structure_after_r2scan": {"lattice_angstrom": [[11.106, 0.0, 0.0], [0.0, 11.106, 0.0], [0.0, 0.0, 32.815]], "sites_fractional": [["Si", 0.033, 0.0183, 0.4248], ["Ge", 0.2383, 0.2328, 0.4188], ["Si", 0.9821, 0.4805, 0.4265], ["Ge", 0.2823, 0.7764, 0.4206], ["Si", 0.4961, 0.9716, 0.4278], ["Ge", 0.7569, 0.2865, 0.4212], ["Si", 0.5246, 0.5351, 0.4304], ["Ge", 0.745, 0.7184, 0.422], ["Si", 0.1151, 0.3727, 0.3814], ["Ge", 0.3924, 0.1181, 0.3823], ["Si", 0.1263, 0.8773, 0.3806], ["Ge", 0.3862, 0.625, 0.3818], ["Si", 0.6149, 0.3918, 0.3809], ["Ge", 0.8783, 0.1252, 0.3861], ["Si", 0.6275, 0.8669, 0.3828], ["Ge", 0.8873, 0.6158, 0.3788], ["Si", 0.9991, 0.2468, 0.3391], ["Ge", 0.2525, 0.0034, 0.3388], ["Si", 0.0048, 0.751, 0.3387], ["Ge", 0.2471, 0.4998, 0.3404], ["Si", 0.5045, 0.253, 0.3394], ["Ge", 0.7479, 0.9999, 0.3411], ["Si", 0.5059, 0.7501, 0.3384], ["Ge", 0.7475, 0.5022, 0.3373], ["Si", 0.1223, 0.125, 0.2961], ["Ge", 0.3778, 0.375, 0.2961], ["Si", 0.1223, 0.625, 0.2961], ["Ge", 0.3778, 0.875, 0.2961], ["Si", 0.6223, 0.125, 0.2961], ["Ge", 0.8778, 0.375, 0.2961], ["Si", 0.6223, 0.625, 0.2961], ["Ge", 0.8778, 0.875, 0.2961], ["Si", 0.0027, 0.0, 0.2538], ["Ge", 0.2472, 0.25, 0.2538], ["Si", 0.0027, 0.5, 0.2538], ["Ge", 0.2472, 0.75, 0.2538], ["Si", 0.5027, 0.0, 0.2538], ["Ge", 0.7472, 0.25, 0.2538], ["Si", 0.5027, 0.5, 0.2538], ["Ge", 0.7472, 0.75, 0.2538], ["Si", 0.1223, 0.375, 0.2115], ["Ge", 0.3778, 0.125, 0.2115], ["Si", 0.1223, 0.875, 0.2115], ["Ge", 0.3778, 0.625, 0.2115], ["Si", 0.6223, 0.375, 0.2115], ["Ge", 0.8778, 0.125, 0.2115], ["Si", 0.6223, 0.875, 0.2115], ["Ge", 0.8778, 0.625, 0.2115], ["Si", 0.0027, 0.25, 0.1692], ["Ge", 0.2472, 0.0, 0.1692], ["Si", 0.0027, 0.75, 0.1692], ["Ge", 0.2472, 0.5, 0.1692], ["Si", 0.5027, 0.25, 0.1692], ["Ge", 0.7472, 0.0, 0.1692], ["Si", 0.5027, 0.75, 0.1692], ["Ge", 0.7472, 0.5, 0.1692], ["Si", 0.1223, 0.125, 0.1269], ["Ge", 0.3778, 0.375, 0.1269], ["Si", 0.1223, 0.625, 0.1269], ["Ge", 0.3778, 0.875, 0.1269], ["Si", 0.6223, 0.125, 0.1269], ["Ge", 0.8778, 0.375, 0.1269], ["Si", 0.6223, 0.625, 0.1269], ["Ge", 0.8778, 0.875, 0.1269], ["Si", 0.001, 0.0004, 0.0854], ["Ge", 0.2483, 0.2506, 0.0842], ["Si", 0.0054, 0.5003, 0.0845], ["Ge", 0.2423, 0.7512, 0.0819], ["Si", 0.5044, 0.9992, 0.083], ["Ge", 0.7474, 0.2474, 0.085], ["Si", 0.496, 0.5071, 0.0852], ["Ge", 0.7485, 0.7475, 0.0826], ["Si", 0.1281, 0.3813, 0.042], ["Ge", 0.3879, 0.1332, 0.0407], ["Si", 0.109, 0.8775, 0.0397], ["Ge", 0.3675, 0.6211, 0.0394], ["Si", 0.618, 0.3772, 0.0472], ["Ge", 0.8772, 0.1213, 0.0427], ["Si", 0.6133, 0.8656, 0.0394], ["Ge", 0.8894, 0.6286, 0.0405], ["Si", 0.0189, 0.2355, 0.0046], ["Ge", 0.2324, 0.0246, 0.0041], ["Si", 0.9944, 0.8475, 0.9774], ["Ge", 0.2533, 0.4897, 0.9908], ["Si", 0.4871, 0.2857, 0.9988], ["Ge", 0.7588, 0.9803, 0.0001], ["Si", 0.5173, 0.7122, 0.9958], ["Ge", 0.7359, 0.5098, 0.0046], ["O", 0.508, 0.135, 0.6243], ["O", 0.1372, 0.8893, 0.702], ["N", 0.0467, 0.5463, 0.4661], ["O", 0.1265, 0.6661, 0.878], ["Y", 0.1756, 0.8482, 0.9106], ["O", 0.5117, 0.7792, 0.544], ["O", 0.8086, 0.0354, 0.7865], ["O", 0.3972, 0.4496, 0.6203], ["N", 0.811, 0.7573, 0.704], ["O", 0.2845, 0.2344, 0.8596], ["O", 0.8502, 0.8524, 0.9851], ["Y", 0.3703, 0.1469, 0.6733], ["Y", 0.026, 0.4341, 0.6644], ["O", 0.4148, 0.4706, 0.8827], ["Y", 0.6934, 0.7594, 0.5132], ["N", 0.9331, 0.0918, 0.5525], ["La", 0.2187, 0.3833, 0.5864], ["Y", 0.3427, 0.8312, 0.5118], ["O", 0.1549, 0.8632, 0.5322], ["Y", 0.2471, 0.4284, 0.8497], ["O", 0.0161, 0.8551, 0.6242], ["Y", 0.3079, 0.8536, 0.6683], ["O", 0.0897, 0.4753, 0.8071], ["O", 0.9871, 0.2302, 0.788], ["Y", 0.4476, 0.677, 0.8779], ["O", 0.4648, 0.7656, 0.9527], ["O", 0.6621, 0.3438, 0.8841], ["O", 0.1188, 0.3775, 0.5279], ["O", 0.3639, 0.2831, 0.5503], ["O", 0.3469, 0.6737, 0.7109], ["O", 0.7085, 0.3082, 0.6219], ["O", 0.0889, 0.3867, 0.8891], ["O", 0.0022, 0.9588, 0.4687], ["O", 0.6429, 0.1687, 0.7235], ["O", 0.2357, 0.7056, 0.4682], ["O", 0.6758, 0.2647, 0.4678], ["O", 0.6681, 0.9378, 0.6305], ["Y", 0.0224, 0.556, 0.9181], ["Y", 0.4389, 0.1755, 0.4989], ["Y", 0.5698, 0.4635, 0.9326], ["O", 0.897, 0.5424, 0.8655], ["Y", 0.5404, 0.9851, 0.5748], ["O", 0.8129, 0.6607, 0.7952], ["O", 0.3234, 0.7596, 0.6116], ["La", 0.7496, 0.5138, 0.6123], ["N", 0.6087, 0.5958, 0.9868], ["O", 0.5379, 0.6495, 0.8211], ["O", 0.0033, 0.6697, 0.5426], ["O", 0.8459, 0.4779, 0.683], ["Y", 0.9912, 0.0504, 0.8232], ["Y", 0.9042, 0.2483, 0.5956], ["O", 0.3759, 0.0166, 0.531], ["O", 0.8076, 0.3295, 0.535], ["O", 0.1391, 0.156, 0.9898], ["O", 0.9978, 0.8581, 0.8032], ["Y", 0.447, 0.5249, 0.6801], ["Y", 0.2434, 0.4861, 0.4884], ["Y", 0.2027, 0.551, 0.7524], ["Y", 0.1748, 0.2503, 0.7614], ["Y", 0.5226, 0.3041, 0.5896], ["La", 0.1105, 0.1761, 0.9136], ["Y", 0.6851, 0.1358, 0.6582], ["O", 0.1328, 0.1202, 0.4397], ["O", 0.2842, 0.9886, 0.9537], ["O", 0.1994, 0.153, 0.7071], ["La", 0.1143, 0.0661, 0.5223], ["O", 0.8667, 0.3954, 0.4424], ["O", 0.0569, 0.6822, 0.7475], ["O", 0.5654, 0.0381, 0.4648], ["O", 0.1241, 0.4005, 0.7197], ["O", 0.2911, 0.2856, 0.4663], ["Y", 0.0117, 0.6586, 0.8194], ["O", 0.5605, 0.2502, 0.9573], ["O", 0.4851, 0.081, 0.8794], ["N", 0.739, 0.3889, 0.7874], ["N", 0.6378, 0.6211, 0.4512], ["O", 0.762, 0.4235, 0.9585], ["Y", 0.6639, 0.4468, 0.5048], ["Y", 0.9498, 0.4822, 0.5277], ["Y", 0.0345, 0.7521, 0.4852], ["O", 0.382, 0.9163, 0.7845], ["O", 0.5783, 0.4772, 0.5631], ["O", 0.8299, 0.7766, 0.4647], ["Y", 0.8035, 0.2154, 0.7603], ["O", 0.3899, 0.3853, 0.9812], ["Y", 0.8108, 0.84, 0.7671], ["O", 0.0994, 0.6098, 0.6466], ["O", 0.7677, 0.5928, 0.5354], ["O", 0.0383, 0.956, 0.9481], ["O", 0.9442, 0.4501, 0.5978], ["Y", 0.4526, 0.7249, 0.7701], ["O", 0.6129, 0.8442, 0.7492], ["O", 0.0407, 0.7262, 0.9545], ["O", 0.3582, 0.8613, 0.8816], ["O", 0.62, 0.615, 0.8962], ["O", 0.4353, 0.3299, 0.7001], ["N", 0.3834, 0.8838, 0.4453], ["Y", 0.7035, 0.5472, 0.8409], ["Y", 0.7659, 0.549, 0.7384], ["Y", 0.5161, 0.3497, 0.7586], ["O", 0.7179, 0.938, 0.5443], ["Y", 0.0841, 0.0686, 0.6609], ["O", 0.5905, 0.1627, 0.5443], ["Y", 0.321, 0.0279, 0.8399], ["O", 0.7099, 0.0488, 0.9536], ["O", 0.5679, 0.5429, 0.7334], ["Y", 0.4445, 0.6226, 0.5835], ["Y", 0.4917, 0.2596, 0.8596], ["O", 0.9553, 0.2618, 0.9606], ["O", 0.1691, 0.0561, 0.7914], ["O", 0.9263, 0.188, 0.8748], ["O", 0.2597, 0.0225, 0.6373], ["La", 0.4915, 0.9756, 0.9363], ["Y", 0.1316, 0.7273, 0.5877], ["Y", 0.9444, 0.3609, 0.8386], ["Y", 0.6372, 0.8048, 0.6793], ["O", 0.0869, 0.2618, 0.6292], ["Y", 0.5313, 0.0218, 0.757], ["O", 0.1391, 0.003, 0.8715], ["O", 0.4517, 0.9748, 0.6963], ["Y", 0.0044, 0.7455, 0.6844], ["O", 0.3267, 0.3995, 0.784], ["N", 0.8777, 0.1006, 0.6442], ["O", 0.4622, 0.4734, 0.4705], ["O", 0.4846, 0.1824, 0.7968], ["Y", 0.7591, 0.1291, 0.513], ["O", 0.5755, 0.641, 0.6431], ["Y", 0.8587, 0.9507, 0.599], ["O", 0.277, 0.5819, 0.5486], ["Y", 0.1756, 0.8632, 0.768], ["Y", 0.7695, 0.237, 0.931], ["O", 0.2644, 0.6951, 0.7954]]}, "definitions": "The barrier for holes is the channel's valence edge less the insulator's, and that for electrons is the insulator's conduction edge less the channel's. By our own rule, the glass's valence edge passes over one filled level for every 20 anions, which in oxides usually puts it 0.2 to 0.7 eV under the highest, and with nitrogen can put it further. Its conduction edge passes over up to as many empty levels that are spread over fewer than ten atoms.", "run_times": ["r²SCAN and HSE06 on the channel's crystal in our DFT code (8 atoms): 40 s on 16 vCPUs (AMD EPYC).", "melt, quench and vibrations of the glass with PET-MAD, 6 runs (97 atoms): 1,808 to 3,232 s each on 4 vCPUs (AMD EPYC).", "r²SCAN relaxation of the glass in our DFT code, 6 runs (97 atoms): 162 to 322 s each on 16 vCPUs (AMD EPYC, Intel Xeon).", "levels of the glass in our DFT code, once with HSE06 and twice with dielectric-dependent PBE0, 6 runs (97 atoms): 227 to 491 s each on 16 vCPUs (AMD EPYC, Intel Xeon).", "melt and quench of the insulator on the channel with PET-MAD, 10 runs (220 atoms): 570 to 2,339 s each on 16 vCPUs (AMD EPYC, Intel Xeon).", "r²SCAN relaxation of the stack in our DFT code, 10 runs (220 atoms): 205 to 531 s each on 16 vCPUs (AMD EPYC, Intel Xeon)."]}